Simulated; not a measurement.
{"formula": "CaRhPdSn2", "space_group": "P4/nmm", "property": "relaxed structure and formation energy", "method": {"name": "r²SCAN", "program": "dft", "known_error": "On alloys and other crystals with few anions or none in our tests, it missed measured formation enthalpies by 0.05 eV per atom and volumes by 1.5% on average. Its competing phases and elements may have used any of our builds. Put on one zero, their energies agreed within 0.13 meV per atom in nine of ten, but about one magnetic run in fifty ended in another state."}, "notes": ["A learned potential took the relaxation's first steps, and DFT finished it. No distortion of lower symmetry was looked for, except any that an order of spins or orbitals brings, so the crystal may be unstable against one.", "The values with spin–orbit coupling rest on a further run, with no atom moved. All the others leave it out.", "The hull is built from a list of measured and predicted phases of these elements, in the same method. Most of those were relaxed by a learned potential and then loosely by DFT, which in a few left the potential's cell as it was.", "In our tests the cohesive energies of 22 transition metals missed by 0.4 eV per atom on average, and a compound carries its elements' errors in proportion.", "The states at the Fermi level are averaged over about 0.1 eV.", "A label such as Sn1 counts that element's sites, in the structure's order.", "Our list of phases has no other structure of this formula, so none was compared.", "r²SCAN puts grey tin, the reference for Sn, about 0.1 eV per atom too far below white tin, the metal (against the real difference in Mehl et al., arXiv:2010.07168). So a metal's formation energy can be about 0.1 eV too high for each Sn atom, as our fit to measured intermetallics also finds, with a wide scatter. That changes its energy above the hull only where elemental Sn is a competing phase."], "values": {"formation_energy_eV_per_atom": -0.692, "energy_above_hull_meV_per_atom": 10, "cohesive_energy_eV_per_atom": 4.32, "band_gap_eV": 0.0, "states_at_fermi_level_per_eV_per_atom": 0.36, "unenhanced_sommerfeld_coefficient_mJ_per_K2_per_mol_of_atoms": 0.86, "density_g_per_cm3": 7.45, "volume_Å3_per_atom": 21.69, "magnetic_order": "none", "formation_energy_with_spin_orbit_eV_per_atom": -0.688, "band_gap_with_spin_orbit_eV": 0.0, "states_at_fermi_level_with_spin_orbit_per_eV_per_atom": 0.36, "dimensions_of_bonding": 3, "is_polar": false, "nearest_neighbours_Å": {"Rh–Sn": 2.6, "Pd–Sn": 2.63, "Ca–Sn": 3.37}, "neighbours": {"Ca": "8 Sn (4 at 3.37 and 4 at 3.64 Å), 4 Pd at 3.38 Å and 4 Rh at 3.49 Å [1 more Sn at 4.10 Å]", "Rh": "4 Sn at 2.60 Å, 4 Rh at 3.11 Å and 4 Ca at 3.49 Å", "Pd": "5 Sn (1 at 2.63 and 4 at 2.71 Å) and 4 Ca at 3.38 Å", "Sn1": "4 Pd at 2.71 Å, 4 Sn at 3.11 Å and 4 Ca at 3.64 Å [distorted cuboctahedron]", "Sn2": "4 Rh at 2.60 Å, 1 Pd at 2.63 Å and 4 Ca at 3.37 Å"}, "lowest_mixture_of_other_formulas": [{"formula": "CaRh4Sn6", "space_group": "I-42m", "share_of_atoms": 0.367, "formation_energy_eV_per_atom": -0.597, "structure_is_from": "OQMD"}, {"formula": "CaPd2Sn", "space_group": "Pna2_1", "share_of_atoms": 0.267, "formation_energy_eV_per_atom": -0.767, "structure_is_by_analogy": true}, {"formula": "CaPdSn", "space_group": "Pnma", "share_of_atoms": 0.2, "formation_energy_eV_per_atom": -0.843, "structure_is_from": "the Materials Project"}, {"formula": "CaRh2Sn2", "space_group": "P4/nmm", "share_of_atoms": 0.167, "formation_energy_eV_per_atom": -0.658, "structure_is_from": "Alexandria"}], "energy_above_that_mixture_meV_per_atom": 10}, "structure": {"origin_choice": 2, "cell": {"a": 4.397, "c": 11.22}, "sites": [["Ca", "2c", 0.25, 0.25, 0.2412], ["Rh", "2a", 0.75, 0.25, 0], ["Pd", "2c", 0.25, 0.25, 0.6411], ["Sn", "2b", 0.75, 0.25, 0.5], ["Sn", "2c", 0.25, 0.25, 0.8756]], "relaxed_in": "r²SCAN", "before_relaxation": {"source": "a calculated one from the Open Quantum Materials Database", "space_group": "P4/nmm", "origin_choice": 2, "cell": {"a": 4.432, "c": 11.303}, "sites": [["Ca", "2c", 0.25, 0.25, 0.2414], ["Rh", "2a", 0.75, 0.25, 0], ["Pd", "2c", 0.25, 0.25, 0.6415], ["Sn", "2b", 0.75, 0.25, 0.5], ["Sn", "2c", 0.25, 0.25, 0.8748]]}}, "notes_on_the_results": {"notes": ["The formation energy is relative to fcc Ca, fcc Rh, fcc Pd (ferromagnetic in r²SCAN, unlike the real metal; the moments lower that metal by about 10 meV per Pd atom) and grey Sn.", "No lower state came from starting with parallel or opposed spins."]}, "run_times": {"relaxation_and_ground_state": ["The learned potential PET-MAD, first guess at the structure, which DFT may not use (10 atoms): 14 s on 4 vCPUs (AMD EPYC).", "r²SCAN single point, 8 runs: from 11 s (10 atoms, 144 k-points, light settings) to 36 s (20 atoms, 72 k-points, spin-polarised, light settings) on 4 vCPUs (AMD EPYC), summing to 2.6 min.", "r²SCAN single point, 2 runs (20 atoms, 72 k-points, spin-polarised, light settings): 19 to 24 s each on 16 vCPUs (AMD EPYC).", "r²SCAN relaxation (10 atoms, 196 k-points, 6 steps): 10 s on 16 vCPUs (AMD EPYC).", "r²SCAN single point with band energies (10 atoms, 196 k-points, bands at 121 k-points): 17 s on 16 vCPUs (AMD EPYC).", "r²SCAN single point with density of states (10 atoms, 147 k-points, 1,176-point k-mesh for the density of states): 11 s on 16 vCPUs (AMD EPYC).", "r²SCAN+SOC single point with density of states (10 atoms, 147 k-points, 1,176-point k-mesh for the density of states): 37 s on 16 vCPUs (AMD EPYC).", "Together these used 43 vCPU-minutes."]}}